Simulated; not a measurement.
{"formula": "FeSbO2Cl", "space_group": "P1", "property": "refractive index and optical absorption", "method": {"name": "r²SCAN+U+rVV10 by independent particles, moved to HSE06's gap, without excitons, local fields, phonons or spin–orbit coupling", "program": "dft", "known_error": "We have no test on magnets, and in our tests on 54 other crystals with direct gaps over 1.2 eV, it missed the refractive index measured below the gap by 3% on average."}, "notes": ["In a magnet one shift for all transitions is crude, and those within an ion's own shell, which colour many such crystals, are missing. If p, d or f levels of Sb form a band edge, spin–orbit coupling mixes them, which can brighten a weak or forbidden transition, though not one that parity forbids, and can shrink the spread between polarisations.", "The onsets share the error of HSE06's gap. In our tests on 44 magnetic insulators of 3d metals, HSE06 missed the measured gap, mostly an edge of absorption, by 0.7 eV on average, and was usually too wide.", "The remaining notes are on the crystal's structure and ground state.", "In our tests on oxides, the gap in r²SCAN with a U missed measured ones by 0.5 eV on average, and was about as often too wide as too narrow.", "r²SCAN+U+rVV10 can choose the wrong magnetic order, or give one to a crystal that really has none.", "With a U, an order of the d orbitals can distort a crystal far more than it really does."], "structure": {"cell": {"a": 3.823, "b": 5.776, "c": 7.473, "alpha": 103.87, "beta": 90.15, "gamma": 90.25}, "sites": [["Fe", "1a", 0, 0, 0], ["Fe", "1a", 0.4952, 0.6642, 0.1476], ["Sb", "1a", 0.4887, 0.6445, 0.6716], ["Sb", "1a", 0.9902, 0.0194, 0.4766], ["O", "1a", 0.488, 0.847, 0.9322], ["O", "1a", 0.4886, 0.8578, 0.4753], ["O", "1a", 0.985, 0.8167, 0.2164], ["O", "1a", 0.9894, 0.8064, 0.6737], ["Cl", "1a", 0.4802, 0.2929, 0.2474], ["Cl", "1a", 0.9821, 0.3709, 0.9002]], "relaxed_in": "r²SCAN+U+rVV10 (U = 2.5 eV on Fe)", "starting_structure": "a calculated one from the Alexandria database"}, "values": {"refractive_index_at_long_wavelengths": 2.14, "electronic_permittivity": 4.57, "refractive_index_at_589_nm": 2.21, "refractive_index_at_589_nm_by_polarisation": {"at 26° from b": 2.15, "nearly perpendicular to the bc plane": 2.22, "at 13° from c": 2.26}, "birefringence_at_long_wavelengths": 0.094, "birefringence_at_589_nm": 0.105, "abbe_number": 21, "onset_of_direct_absorption_at_1_per_μm_eV": 3.38, "onset_above_band_gap_eV": 0.16, "onset_of_direct_absorption_at_10_per_μm_eV": 4.7, "direct_absorption_at_589_nm_per_μm": 0, "efficiency_of_an_ideal_solar_cell_0.5_μm_thick_by_direct_absorption_percent": 1.6}, "ground_state": {"method": "r²SCAN+U+rVV10", "program": "dft", "energy_above_hull_meV_per_atom": 28, "magnetic_order": "antiferromagnetic"}, "notes_on_the_results": {"notes": ["Every transition is moved up by 0.55 eV, which makes the least direct gap 3.25 eV, as in HSE06. The band gap in HSE06 is 3.22 eV, and without phonons nothing is absorbed between the two.", "The transition across r²SCAN+U+rVV10's least direct gap is weak: its Kane energy 2|p|²/m is 0.03 eV, as a mean over polarisations. The first transition at that point whose mean Kane energy is 1 eV or more lies 1.88 eV higher.", "Some polarisation reaches 1 per μm at 3.30 eV, and at 3.68 eV all of them do, a spread of 0.38 eV. The first polarisation lies at 46° from a and the last at 35° from a, 76° apart. In between, the strongest absorption falls back to 1.9 per μm, at 3.56 eV.", "Up to 10 eV, the mean ε₂, smoothed by 0.1 eV, has a peak of 6.6 at 7.0 eV.", "The remaining notes are on the crystal's structure and ground state.", "The crystal's structure is within 0.1 Å of space group P2_1.", "The crystal's relaxation began in space group P2_1/m with 10 atoms in the primitive cell, and didn't keep that symmetry."]}, "run_times": {"this_property": ["HSE06 single point with band energies (20 atoms, 36 k-points, bands at 8 k-points, spin-polarised): 92 s on 16 vCPUs (AMD EPYC).", "r²SCAN+U+rVV10 single point with independent-particle optics (20 atoms, 120 k-points, 60-point k-mesh for the optics, 186 bands, k·p interpolation between the k-points, spin-polarised): 3.6 min on 16 vCPUs (Intel Xeon).", "r²SCAN+U+rVV10 single point with independent-particle optics (20 atoms, 120 k-points, 1 k-point for the optics, 54 empty bands, spin-polarised): 4.3 min on 16 vCPUs (Intel Xeon).", "Together these used 2.5 vCPU-hours."]}}